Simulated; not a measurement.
{"formula": "W2MoS6", "space_group": "P-6m2", "property": "band gap under pressure", "method": {"name": "r²SCAN+rVV10, from cells of slightly less and more volume with the shape and atoms relaxed, at 0 K", "program": "dft", "known_error": "In our tests of r²SCAN on nine mostly stiff crystals without moments, the gap's dE/d ln V was on average 1.0 eV from the measured one and its dE/dP 7 meV per GPa, though a soft crystal's error per GPa can be many times that."}, "notes": ["Its molecules, chains or layers are only weakly bound to one another, so the modulus, and any slope per GPa, is rough.", "The slopes leave out spin–orbit coupling, which can change them."], "caution": "Some of these results are doubtful; see the notes after them.", "structure": {"cell": {"a": 3.17, "c": 19.293}, "sites": [["W", "2g", 0, 0, 0.3231], ["Mo", "1c", "1/3", "2/3", 0], ["S", "2g", 0, 0, 0.0807], ["S", "2h", "1/3", "2/3", 0.2421], ["S", "2h", "1/3", "2/3", 0.404]], "relaxed_in": "r²SCAN+rVV10", "starting_structure": "a calculated one from the Alexandria database"}, "values": {"gap_slope_with_pressure_meV_per_GPa": null, "gap_slope_with_log_volume_eV": null, "least_direct_gap_slope_with_log_volume_eV": -1.0, "hydrostatic_bulk_modulus_GPa": 36.4}, "ground_state": {"method": "r²SCAN+rVV10", "program": "dft", "energy_above_hull_meV_per_atom": 8, "band_gap_eV": 1.05, "band_gap_with_spin_orbit_eV": 1.03, "magnetic_order": "none"}, "notes_on_the_results": {"notes": ["With 2% less and more volume (steps of 0.02 in ln V), and the shape and atoms relaxed, the pressure changes by +0.85 and −0.60 GPa, which is a bulk modulus of 36.4 GPa. Each 1% of volume changes a by 0.10% and c by 0.80%.", "The r²SCAN+rVV10 gap changes by −27 meV when squeezed and by +17 meV when stretched. Those make no single slope. The squeezed side alone gives a dE/d ln V of 1.37 eV and the stretched side 0.86, and neither counts as a result.", "The least direct gap changes by +19 meV when squeezed and by −21 meV when stretched, so its dE/d ln V is −1.00 eV and its dE/dP is 27.5 meV per GPa.", "A small strain leads to a lower energy, so the structure may be unstable, and these results are for it with its symmetry kept.", "The remaining notes are on the crystal's structure and ground state.", "The crystal's relaxation moved far from the starting structure.", "At its size, the gap in r²SCAN+rVV10 is typically 20 to 40% too narrow, by our tests, and can be under half the real one."]}, "run_times": {"this_property": ["r²SCAN+rVV10 relaxation in a fixed cell, 7 runs (9 atoms, 288 k-points): from 7 s (2 steps) to 17 s (5 steps) on 16 vCPUs (AMD EPYC), summing to 76 s.", "r²SCAN+rVV10 single point with band energies, 3 runs (9 atoms, 98 k-points, bands at 32 k-points): 11 to 12 s each on 4 vCPUs, summing to 34 s.", "Together these used 23 vCPU-minutes."]}}